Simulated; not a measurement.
{"formula": "Ba3O2Cl", "space_group": "C2/m", "property": "magnetic ground state among collinear orders", "method": {"name": "r²SCAN+rVV10", "program": "dft", "known_error": "On insulators without a U in our tests, it told rightly whether a magnet has a net moment or is an antiferromagnet in 124 of 135, missed measured ordered moments by 0.4 μB on average, and gave an order to 9 of 22 that really have none. Its competing phases and elements may have used any of our builds. Put on one zero, their energies agreed within 0.13 meV per atom in nine of ten, but about one magnetic run in fifty ended in another state."}, "notes": ["The moments are spins alone, and a site's is that within a sphere whose radius is about 0.4 of its atom's shortest bond.", "A label such as Ba3 counts that element's sites, in the structure's order."], "caution": "Some of these results are doubtful; see the notes after them.", "structure": {"cell": {"a": 22.197, "b": 4.241, "c": 8.198, "beta": 98.49}, "sites": [["Ba", "4i", 0.065, 0, 0.373], ["Ba", "4i", 0.2425, 0, 0.8005], ["Ba", "4i", 0.4122, 0, 0.1748], ["O", "4i", 0.0497, 0, 0.6632], ["O", "4i", 0.3011, 0, 0.0848], ["Cl", "4i", 0.3291, 0, 0.5062]], "relaxed_in": "r²SCAN+rVV10", "starting_structure": "a calculated one from the Alexandria database"}, "values": {"magnetic_order": "antiferromagnetic", "kind_of_order_is_decided_in_this_method": true, "net_moment_μB_per_formula_unit": 0.0, "site_moments_μB": {"Ba3": [0.01, -0.01], "Cl": [0.01, -0.01]}, "list_of_orders": [{"order": "the ground state's order (spins opposed in half of the Cl–Cl pairs at 4.09 Å, all of the Ba3–Ba3 pairs at 4.24 Å and all at 6.12 Å)", "energy_meV_per_magnetic_atom": -42}, {"order": "spins opposed in all of the Ba1–Ba1 pairs at 3.80 Å and all at 6.37 Å", "energy_meV_per_magnetic_atom": -12.2}, {"order": "spins opposed in none of the Ba1–Ba1 pairs at 3.80 Å and all at 6.37 Å", "energy_meV_per_magnetic_atom": -12.1}, {"order": "parallel spins", "energy_meV_per_magnetic_atom": 0}]}, "ground_state": {"method": "r²SCAN+rVV10", "program": "dft", "energy_above_hull_meV_per_atom": 55}, "notes_on_the_results": {"notes": ["By their coarse meshes of k-points, the list's energies can be several meV off.", "Spins are parallel out to 3.50 Å, and opposed in half of the Cl–Cl pairs at 4.09 Å and in all of the Ba3–Ba3 pairs at 4.24 Å. Each spin is spread over several atoms or lies between them. The spin density's absolute value adds up to 0.61 μB per formula unit, and the moments within atomic spheres, without their signs, to 0.02. The state that counts as parallel spins has a net moment of 0.49 μB per formula unit.", "This is the lowest state found from 17 collinear starts. The list's distances and energies, per magnetic atom, are from rougher runs with fewer k-points, on the structure relaxed from parallel spins. With the full k-points, and relaxed only where that promised a gain, this state lies 43 meV per magnetic atom below parallel spins. Relaxing this order promised next to no gain, so its structure is the one to which the parallel start relaxed. Most of the moment lies outside the spheres of the atoms that count as magnetic, so these energies aren't couplings between those atoms' spins. The list leaves out the starts that lost their opposed spins, or that were compared only on other k-points, and some higher states. In the list, the states at −12.2, −12.1 and 0 are metals. The atoms that count as magnetic here are 1/3 of the Ba and all of the Cl."]}}